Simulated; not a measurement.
{"material": "amorphous Si₆₂Al₃₈ oxynitride with 15% N", "nominal_atomic_percent": {"Al": 14.16, "N": 9.41, "O": 53.33, "Si": 23.1}, "how_its_cells_were_made": "The learned potential PET-MAD-S 1.6 cooled 6 melts of about 102 atoms (starting temperature 3800 to 4400 K) at 85 to 98 K/ps, with its pressure corrected to DFT's, to 45% of their starting temperature, and then to 300 K in a few ps. VASP, in r²SCAN+rVV10 without spin, then relaxed each glass's atoms and volume at 0 K. Springs kept the hot anions from pairing. So fast a quench leaves more disorder than a real glass has, and the composition may really crystallise or unmix.", "cell": "Number 6 of 6. One cell's values scatter about the glass's.", "atoms_in_the_cell": {"Al": 14, "N": 10, "O": 54, "Si": 24}, "structure": {"method": "A learned potential's quench, last relaxed in r²SCAN+rVV10 by our DFT code.", "cubic_cell_side_angstrom": 10.752, "positions_angstrom": {"Al": [[0.94, 2.68, 6.97], [3.13, 0.95, 3.23], [7.25, 7.2, 0.73], [3.77, 0.14, 0.24], [9.91, 4.76, 1.79], [8.71, 0.3, 1.67], [0.84, 7.06, 3.29], [5.9, 7.99, 3.36], [5.74, 1.72, 1.34], [4.4, 6.15, 1.18], [8.7, 0.63, 4.76], [0.64, 6.82, 8.96], [8.31, 5.74, 8.85], [10.03, 3.75, 5.08]], "N": [[4.39, 7.62, 2.3], [8.35, 10.52, 10.73], [7.57, 6.36, 7.25], [1.64, 8.13, 1.98], [0.23, 3.82, 3.11], [1.56, 5.36, 9.64], [5.02, 0.65, 6.95], [6.96, 1.09, 4.88], [6.26, 8.46, 10.61], [4.17, 6.55, 10.07]], "O": [[3.78, 3.89, 9.64], [6.39, 3.26, 1.02], [9.77, 2.02, 4.33], [3.27, 10.39, 1.98], [3.28, 0.45, 4.84], [10.2, 4.1, 0.2], [9.24, 8.05, 6.27], [10.0, 6.21, 8.01], [6.82, 10.45, 8.69], [6.42, 7.15, 4.79], [3.57, 9.04, 0.1], [6.45, 8.96, 6.63], [8.29, 4.6, 2.4], [1.1, 3.71, 5.51], [8.31, 6.37, 10.44], [1.73, 2.86, 0.21], [9.78, 9.64, 8.42], [2.73, 7.44, 5.83], [9.39, 10.72, 6.14], [3.98, 1.98, 0.84], [7.1, 0.85, 2.21], [10.63, 6.39, 1.8], [0.83, 2.77, 8.84], [3.03, 9.81, 6.98], [9.52, 5.38, 5.45], [4.91, 1.4, 3.0], [4.67, 9.09, 8.61], [5.05, 2.92, 5.59], [2.21, 1.56, 6.98], [0.71, 9.18, 6.3], [0.16, 0.54, 10.14], [5.78, 9.69, 3.59], [3.5, 4.63, 1.38], [8.83, 10.18, 3.37], [3.16, 5.32, 7.56], [1.45, 1.41, 3.02], [5.01, 6.91, 7.04], [0.19, 7.86, 10.23], [3.13, 3.44, 3.82], [9.88, 2.93, 6.77], [9.81, 8.88, 1.53], [1.74, 5.8, 3.98], [5.78, 4.2, 3.38], [10.12, 7.83, 3.89], [7.63, 7.9, 2.44], [9.87, 1.56, 1.77], [5.58, 0.3, 0.16], [7.21, 2.47, 7.08], [6.18, 5.85, 1.4], [1.86, 7.75, 8.2], [9.04, 1.44, 8.68], [8.47, 4.02, 8.76], [2.72, 0.71, 9.72], [4.17, 5.34, 5.12]], "Si": [[0.03, 2.1, 2.96], [5.68, 9.95, 7.64], [3.73, 6.26, 6.36], [0.74, 4.01, 10.08], [8.59, 2.73, 7.86], [1.38, 1.5, 9.85], [6.16, 0.46, 3.55], [6.79, 10.05, 10.26], [6.44, 7.33, 6.4], [9.94, 9.4, 6.8], [3.2, 8.7, 1.77], [6.08, 1.77, 6.16], [2.08, 8.54, 6.85], [9.45, 0.1, 9.46], [4.7, 8.16, 9.92], [9.08, 8.58, 2.96], [3.24, 5.4, 9.19], [3.35, 0.52, 6.42], [1.68, 4.22, 4.01], [0.25, 7.86, 1.03], [4.6, 3.95, 4.45], [9.12, 6.47, 6.58], [3.39, 3.4, 0.38], [6.74, 4.42, 2.07]]}}, "density": {"method": "The volume that VASP's r²SCAN+rVV10 gave after the learned potential's quench.", "known_error": "It was 4% from the measured density (root mean square) in 45 oxide glasses and dense films.", "g_per_cm3": 2.75}, "thermal_conductivity": {"method": "Calculated by the harmonic theory of Allen and Feldman, in r²SCAN+rVV10 without spin, by our plane-wave PAW DFT code. That relaxed the cell's atoms again at its volume, to 0.003 eV/Å, and found its force constants by perturbation theory, at 500 eV and Γ. They were interpolated to 4×4×4 wavevectors, with the long-ranged forces of the Born charges. A mode's diffusivity sums its couplings to the others by the heat flux, and we gave that sum's delta function a Gaussian's standard deviation of 1.5 meV, which is four spacings of the lower half of the modes. The modes have Bose–Einstein statistics, and the structure is frozen at every temperature. Anharmonicity, the long free paths of sound waves, any electrons' heat and a film's interfaces are left out.", "known_error": "It usually reads low, and it failed its check on films. For about 55 bulk oxide glasses at room temperature, it gave a median 0.8 of the measured value, and 0.65 to 1.1 for eight in ten. About a quarter of those were measured as diffusivities, which we multiplied by our own heat capacities. For 19 oxide and nitride films the median was 0.8 too, but that range was 0.5 to 1.6, and it predicted the changes between one laboratory's films no better than assuming none. In–Zn and In–Ga–Zn oxides read 0.45 to 0.75, and no oxide of Hf or Zr could be checked. Other temperatures are nearly unchecked, and the cold values can be much lower still, as Si₃N₄'s was at 100 K.", "cautions": ["Some of these results are doubtful; see the notes after them."], "at_300_k_w_per_m_k": 1.18, "along_x_y_and_z_at_300_k_w_per_m_k": [1.33, 1.21, 0.994], "by_temperature_w_per_m_k": {"100 K": 0.52, "150 K": 0.77, "200 K": 0.951, "250 K": 1.08, "300 K": 1.18, "400 K": 1.31, "500 K": 1.39, "600 K": 1.44}, "notes_on_the_results": {"cautions": ["In this cell, some interpolated modes away from Γ are imaginary, and are left out.", "In this cell, halving or doubling the Gaussian changes the value at 100 K by 11%."]}}, "dielectric_response": {"method": "Perturbation theory in r²SCAN+rVV10 by our DFT code, on a shifted 2×2×2 mesh, with the ions' part from the harmonic modes at Γ. One soft mode can dominate that part in a cell.", "known_error": "These weren't themselves checked against measurements. In 356 oxide cells both constants were a median 2% above those of a method in VASP, whose static constant erred by about 25% against measured oxides. That one was 1.6 to 1.8 times too high for five of nine films with much La or Zr, and only 0.4 to 0.6 of the four highest measured constants, those of Nb₂O₅, SrTa₂O₆, LaLuO₃ and a bismuth borate.", "electronic_dielectric_constant": 2.69, "static_dielectric_constant": 5.84, "mean_born_charges_e": {"Al": 2.78, "N": -2.08, "O": -1.77, "Si": 3.22}}, "run_times": ["r²SCAN+rVV10 relaxation, perturbation theory with a field and Allen–Feldman sums in our DFT code (102 atoms): 371 s on 16 vCPUs (AMD EPYC)."]}